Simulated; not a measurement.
{"formula": "Li2PdF6", "space_group": "P4_2/mnm", "property": "large polarons", "method": {"name": "r²SCAN, by Fröhlich's model and Feynman's solution of it, from the band masses, the Born charges and the vibrations at Γ", "program": "dft", "known_error": "In our tests on six simple semiconductors and halides, the electrons' coupling lay within 20% of the value that follows from measurements in five (listed by Devreese, arXiv:cond-mat/0004497) and was half of it in CuCl (whose measured phonon we took from memory), and holes, edges of d or f bands and compounds of Pb, Bi or Po weren't tested."}, "notes": ["Masses are in electron masses, at the polar phonons' energy from each band edge, and α is the Fröhlich coupling. The model leaves out short-range forces, which can trap a carrier whatever its α.", "The remaining notes are on the crystal's structure and ground state.", "In our tests on compounds of Rh, Ir, Pd, Pt or Au with oxygen or a halogen, the gap in r²SCAN was typically 30 to 50% narrower than HSE06's, which may itself be too wide."], "values": {"electron_frohlich_coupling": null, "electron_polaron_binding_meV": null, "electron_polaron_mass_m_e": null, "hole_frohlich_coupling": null, "hole_polaron_binding_meV": null, "hole_polaron_mass_m_e": null, "mean_longitudinal_polar_phonon_meV": 62}, "structure": {"cell": {"a": 4.614, "c": 9.011}, "sites": [["Li", "4e", 0, 0, 0.3363], ["Pd", "2a", 0, 0, 0], ["F", "4f", 0.2939, 0.2939, 0], ["F", "8j", 0.3064, 0.3064, 0.3397]], "relaxed_in": "r²SCAN", "starting_structure": "a calculated one from the Materials Project"}, "ground_state": {"method": "r²SCAN", "program": "dft", "energy_above_hull_meV_per_atom": 0, "magnetic_order": "none"}, "notes_on_the_results": {"notes": ["ε∞ is 2.79 and ε₀ is 6.18, and 1/ε∞ − 1/ε₀, as a mean over directions, is 0.197. The longitudinal polar modes that screen most lie between 44 and 81 meV.", "Electrons, at M: the conductivity mass is 3.0, and α uses ⟨√m⟩² = 5.9, over 2 bands. Summed over the polar modes, α is 7.01, and with a mean phonon of 63 meV the length √(ħ/2mω) is 3.2 Å. The polaron is bound by 510 meV, and its mass is 610. With the band's anisotropy, the coupling is taken to add to the polaron's mass as α = 11.22 would in a round band. The bands' mixing, which is left out, would make the polaron heavier. By direction and band, the masses run from about 0.88 to 49 or more, so one mass stands for them only roughly. The polaron's binding and mass are unsure, since so strongly coupled a carrier may well trap itself and hop, which a large polaron's model doesn't describe. None of these numbers for the electrons counts as a value, since in r²SCAN another valley at Γ, or a flat stretch of the band, lies within 0.05 eV of their edge, and the model leaves that out.", "Holes, at M: their bands are flat in some direction, so they have no mass, and the model doesn't apply."]}, "run_times": {"this_property": ["r²SCAN DFPT Γ-point phonons, permittivity and Born charges with their ground state (18 atoms, 72 k-points, further k-points of its own for the field's response): 30 s on 16 vCPUs (AMD EPYC).", "r²SCAN single point with band energies, 6 runs (18 atoms, 75 k-points): from 6 s (bands at 4 k-points) to 13 s (bands at 49 k-points) on 4 vCPUs (AMD EPYC), summing to 48 s.", "Together these used 11 vCPU-minutes."]}}